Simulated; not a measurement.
{"series": "Permittivity and gap: rutile TiO₂, as a (100) film strained towards the lattice of SnO₂", "what_changes": "the share of the misfit", "about": "These values are gathered from the members' own records, and the series may have further members that aren't given here. A pair of members is compared in the methods that have both. The methods disagree on it if two put it in opposite orders, each by more than any stated margin, and it's otherwise too close to tell if one is within that margin. Signs are counted likewise. A percentage is null where the mean size is within the margin. Agreement between methods doesn't show that they're right.", "quantities": [{"quantity": "1000 over the static permittivity normal to the film", "methods_and_checks": ["DFT in VASP at 0 K, in small ordered cells, from structures that the learned potential PET-MAD proposed. Each functional has its own relaxations. A ferroelectric cell's permittivity is that of one frozen domain. So a dopant or strain that makes it more polar can lower it here, and yet raise it at room temperature, by bringing the Curie point nearer. No such permittivity has a check against measurements. Of the checks against measurements that bear on such cells, r²SCAN+rVV10 passed 1 and missed 3, as the members' records say. Undoped rutile TiO₂ is much too soft here. Its permittivity in r²SCAN+rVV10 is about 270 along a and 440 along c, against a measured 90 and 167 at room temperature, and 115 and 251 at 4 K (Samara and Peercy). So it probably turns polar too readily with strain or dopants. In PBEsol even the stress-free crystal distorts, by its vibration at (½, ½, ¼), which the real one doesn't."], "members": [{"member": "0%", "note": "Its own record lists a doubt.", "r²SCAN+rVV10": 3.7, "PBEsol": 3.4, "LDA": 5.1}, {"member": "25%", "note": "By formal charges, its ions' shifts give a polarisation in µC/cm² of 14.2 in r²SCAN+rVV10, 24.5 in PBEsol and 10.5 in the LDA. Its own record lists a doubt.", "r²SCAN+rVV10": 3.9, "PBEsol": 6.6, "LDA": 4.4}, {"member": "50%", "note": "By formal charges, its ions' shifts give a polarisation in µC/cm² of 31.3 in r²SCAN+rVV10, 38.3 in PBEsol and 31.8 in the LDA. Its own record lists a doubt.", "r²SCAN+rVV10": 9.1, "PBEsol": 12.2, "LDA": 10.7}, {"member": "100%", "note": "By formal charges, its ions' shifts give a polarisation in µC/cm² of 53.7 in r²SCAN+rVV10, 60.3 in PBEsol and 56.6 in the LDA. Its own record lists a doubt.", "r²SCAN+rVV10": 19.2, "PBEsol": 22.6, "LDA": 21.2}], "agreement": {"margin": 0.4, "all methods": {"on_each_member's_sign": {"agree": 4, "disagree": 0}, "on_each_pair's_order": {"agree": 5, "disagree": 1}}, "PBEsol against r²SCAN+rVV10": {"on_each_member's_sign": {"agree": 4, "disagree": 0}, "on_each_pair's_order": {"agree": 5, "disagree": 0, "too_close_to_tell": 1}, "mean_difference": 2.23, "mean_absolute_difference_as_percent_of_the_mean_size": 26.5, "mean_absolute_difference_in_changes_between_members_as_percent_of_their_mean_size": 22.2}, "LDA against r²SCAN+rVV10": {"on_each_member's_sign": {"agree": 4, "disagree": 0}, "on_each_pair's_order": {"agree": 5, "disagree": 0, "too_close_to_tell": 1}, "mean_difference": 1.38, "mean_absolute_difference_as_percent_of_the_mean_size": 15.3, "mean_absolute_difference_in_changes_between_members_as_percent_of_their_mean_size": 9.1}}}, {"quantity": "1000 over the mean static permittivity", "methods_and_checks": ["DFT in VASP at 0 K, in small ordered cells, from structures that the learned potential PET-MAD proposed. Each functional has its own relaxations. A ferroelectric cell's permittivity is that of one frozen domain. So a dopant or strain that makes it more polar can lower it here, and yet raise it at room temperature, by bringing the Curie point nearer. No such permittivity has a check against measurements. Of the checks against measurements that bear on such cells, r²SCAN+rVV10 passed 1 and missed 3, as the members' records say. Undoped rutile TiO₂ is much too soft here. Its permittivity in r²SCAN+rVV10 is about 270 along a and 440 along c, against a measured 90 and 167 at room temperature, and 115 and 251 at 4 K (Samara and Peercy). So it probably turns polar too readily with strain or dopants. In PBEsol even the stress-free crystal distorts, by its vibration at (½, ½, ¼), which the real one doesn't."], "members": [{"member": "0%", "note": "Its own record lists a doubt.", "r²SCAN+rVV10": 3.1, "PBEsol": 2.0, "LDA": 4.1}, {"member": "25%", "note": "By formal charges, its ions' shifts give a polarisation in µC/cm² of 14.2 in r²SCAN+rVV10, 24.5 in PBEsol and 10.5 in the LDA. Its own record lists a doubt.", "r²SCAN+rVV10": 2.8, "PBEsol": 6.2, "LDA": 2.1}, {"member": "50%", "note": "By formal charges, its ions' shifts give a polarisation in µC/cm² of 31.3 in r²SCAN+rVV10, 38.3 in PBEsol and 31.8 in the LDA. Its own record lists a doubt.", "r²SCAN+rVV10": 8.6, "PBEsol": 12.2, "LDA": 9.7}, {"member": "100%", "note": "By formal charges, its ions' shifts give a polarisation in µC/cm² of 53.7 in r²SCAN+rVV10, 60.3 in PBEsol and 56.6 in the LDA. Its own record lists a doubt.", "r²SCAN+rVV10": 18.9, "PBEsol": 22.6, "LDA": 21.0}], "agreement": {"margin": 0.4, "all methods": {"on_each_member's_sign": {"agree": 4, "disagree": 0}, "on_each_pair's_order": {"agree": 5, "disagree": 1}}, "PBEsol against r²SCAN+rVV10": {"on_each_member's_sign": {"agree": 4, "disagree": 0}, "on_each_pair's_order": {"agree": 5, "disagree": 0, "too_close_to_tell": 1}, "mean_difference": 2.4, "mean_absolute_difference_as_percent_of_the_mean_size": 35.3, "mean_absolute_difference_in_changes_between_members_as_percent_of_their_mean_size": 27.1}, "LDA against r²SCAN+rVV10": {"on_each_member's_sign": {"agree": 4, "disagree": 0}, "on_each_pair's_order": {"agree": 5, "disagree": 0, "too_close_to_tell": 1}, "mean_difference": 0.875, "mean_absolute_difference_as_percent_of_the_mean_size": 14.7, "mean_absolute_difference_in_changes_between_members_as_percent_of_their_mean_size": 15.8}}}, {"quantity": "the permittivity between fields of ±1 MV/cm normal to the film", "methods_and_checks": ["DFT in VASP at 0 K, in small ordered cells, from structures that the learned potential PET-MAD proposed. Each functional has its own relaxations. Of the checks against measurements that bear on such cells, r²SCAN+rVV10 passed none and missed 1, as the members' records say."], "members": [{"member": "0%", "note": "Its own record lists a doubt.", "r²SCAN+rVV10": 211.0, "PBEsol": 264.0, "LDA": 176.0}, {"member": "25%", "note": "Its own record lists a doubt.", "r²SCAN+rVV10": 287.0, "PBEsol": 172.0, "LDA": 230.0}, {"member": "50%", "note": "Its own record lists a doubt.", "r²SCAN+rVV10": 114.0, "PBEsol": 81.8, "LDA": 95.6}, {"member": "100%", "note": "Its own record lists a doubt.", "r²SCAN+rVV10": 52.0, "PBEsol": 44.1, "LDA": 47.1}], "agreement": {"margin": 5.3, "all methods": {"on_each_member's_sign": {"agree": 4, "disagree": 0}, "on_each_pair's_order": {"agree": 5, "disagree": 1}}, "PBEsol against r²SCAN+rVV10": {"on_each_member's_sign": {"agree": 4, "disagree": 0}, "on_each_pair's_order": {"agree": 5, "disagree": 1}, "mean_difference": -25.5, "mean_absolute_difference_as_percent_of_the_mean_size": 31.3, "mean_absolute_difference_in_changes_between_members_as_percent_of_their_mean_size": 65.9}, "LDA against r²SCAN+rVV10": {"on_each_member's_sign": {"agree": 4, "disagree": 0}, "on_each_pair's_order": {"agree": 6, "disagree": 0}, "mean_difference": -28.8, "mean_absolute_difference_as_percent_of_the_mean_size": 17.4, "mean_absolute_difference_in_changes_between_members_as_percent_of_their_mean_size": 21.6}}}, {"quantity": "the gap, in eV", "methods_and_checks": ["DFT in VASP at 0 K, in small ordered cells, from structures that the learned potential PET-MAD proposed. Each functional has its own relaxations, but for the hybrids and any G₀W₀, which are on the r²SCAN+rVV10 structures. Of the checks against measurements that bear on such cells, HSE06 passed 1 and missed none, as the members' records say."], "members": [{"member": "0%", "note": "Its own record lists a doubt.", "r²SCAN+rVV10": 2.21, "PBEsol": 1.87, "LDA": 1.84, "HSE06": 3.4, "dielectric-dependent hybrid": 3.0}, {"member": "25%", "note": "Its own record lists a doubt.", "r²SCAN+rVV10": 2.24, "PBEsol": 1.97, "LDA": 1.83, "HSE06": 3.42, "dielectric-dependent hybrid": 3.02}, {"member": "50%", "note": "Its own record lists a doubt.", "r²SCAN+rVV10": 2.39, "PBEsol": 2.07, "LDA": 2.01, "HSE06": 3.56, "dielectric-dependent hybrid": 3.2}, {"member": "100%", "note": "Its own record lists a doubt.", "r²SCAN+rVV10": 2.54, "PBEsol": 2.21, "LDA": 2.18, "HSE06": 3.71, "dielectric-dependent hybrid": 3.45, "G₀W₀": 3.94}], "agreement": {"margin": 0.02, "all methods": {"on_each_member's_sign": {"agree": 4, "disagree": 0}, "on_each_pair's_order": {"agree": 5, "disagree": 0, "too_close_to_tell": 1}}, "PBEsol against r²SCAN+rVV10": {"on_each_member's_sign": {"agree": 4, "disagree": 0}, "on_each_pair's_order": {"agree": 6, "disagree": 0}, "mean_difference": -0.315, "mean_absolute_difference_as_percent_of_the_mean_size": 13.4, "mean_absolute_difference_in_changes_between_members_as_percent_of_their_mean_size": 19.3}, "LDA against r²SCAN+rVV10": {"on_each_member's_sign": {"agree": 4, "disagree": 0}, "on_each_pair's_order": {"agree": 5, "disagree": 0, "too_close_to_tell": 1}, "mean_difference": -0.38, "mean_absolute_difference_as_percent_of_the_mean_size": 16.2, "mean_absolute_difference_in_changes_between_members_as_percent_of_their_mean_size": 14.0}, "HSE06 against r²SCAN+rVV10": {"on_each_member's_sign": {"agree": 4, "disagree": 0}, "on_each_pair's_order": {"agree": 5, "disagree": 0, "too_close_to_tell": 1}, "mean_difference": 1.18, "mean_absolute_difference_as_percent_of_the_mean_size": 50.2, "mean_absolute_difference_in_changes_between_members_as_percent_of_their_mean_size": 6.1}, "dielectric-dependent hybrid against r²SCAN+rVV10": {"on_each_member's_sign": {"agree": 4, "disagree": 0}, "on_each_pair's_order": {"agree": 5, "disagree": 0, "too_close_to_tell": 1}, "mean_difference": 0.823, "mean_absolute_difference_as_percent_of_the_mean_size": 35.1, "mean_absolute_difference_in_changes_between_members_as_percent_of_their_mean_size": 36.0}}}]}